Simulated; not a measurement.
{"fragment": "SiCl2(CH3)2", "formula": "SiC2H6Cl2", "face": "Ru(0001)", "about": "Part of a network of reactions for the thermal atomic layer deposition of Ru on itself. The slab was cut from the crystal at rev-vdW-DF2's lattice (a = 2.711, c = 4.276 Å), and is 6.4 Å thick, with its lowest 50% of atoms held. In rev-vdW-DF2's tests of this slab with Cl, CO and an adatom, a finer k-mesh than the energies' moved an energy of adsorption by up to 0.01 eV (0.5%), a wider cell (where the site was the same) by 0.01 eV (0.6%), and more held layers by 0.07 eV (3.3%), where the percentages are of those energies' mean size.", "method": "Plane-wave PAW DFT. rev-vdW-DF2 made the structures and vibrations, from starts that learned potentials proposed, and r²SCAN+rVV10, optB88-vdW and RPBE are single points on those structures. optB88-vdW is close kin to rev-vdW-DF2, so their agreement shows little, and RPBE has no dispersion, so it binds large fragments too weakly. A star marks what is adsorbed. Each fragment is alone in its cell on a clean face, where a film that grows is crowded and rough. Energies are electronic, with no zero-point energy unless they say so. The slab is Ru64, with its lowest 32 atoms held, in a cell of 1.02 nm² by 25 Å, with a dipole correction. Its k-mesh is 2×2 shifted for structures and 3×3 shifted for energies, which are extrapolated from a Gaussian smearing of 0.2 eV. Each energy had a search for lower electronic states. rev-vdW-DF2's also tested for a magnet, and the other methods have spin only where it found one. Free molecules and solids were relaxed in rev-vdW-DF2 too, in cells and meshes of their own, and each method has one cutoff for them and the slab. Atoms count as bonded within 1.22 times the sum of their covalent radii plus 0.1 Å, and hollows of different stacking aren't told apart. Wavenumbers are with the slab held still, so by the reduced mass the stretch of a bond to one of its atoms is too low, by up to about half where that atom is much the lighter.", "search": "The learned potential PET-MAD relaxed 112 starts, which were made by bringing the free molecule down onto the face, so a form that lies behind a barrier isn't among them. It then tried 96 changes to the lowest. Another learned potential relaxed 144 more starts. DFT relaxed 5 of the proposed structures.", "known_errors": ["Against 9 binding energies of H, O and small molecules on Ru, Rh and Ir, derived from measurements, the mean absolute error was 0.33 eV (29% of the mean size) in rev-vdW-DF2, 0.49 (43%) in r²SCAN+rVV10, 0.33 (29%) in optB88-vdW and 0.29 (25%) in RPBE. In rev-vdW-DF2, all of them were too strong. RPBE's error is mostly that of NH₃ and two alkanes, which it binds too weakly or not at all. In rev-vdW-DF2, 7 differences between them of over 0.2 eV (0.61 on average) were 25% off, and 100% had the right sign. So rev-vdW-DF2 missed our pass mark (0.2 eV and 25%, with differences under 50% off and 85% right in sign). Trends between faces are barely tested. No measured case had a halogen, a precursor or a large ligand, or was on Mo or a compound.", "A random 75 early fragments were searched again, about three times as hard and from another seed. In rev-vdW-DF2 that found a state over 0.1 eV lower (3% of a mean formation energy) in 6 of them, by at most 0.8 eV. The larger ones among them had had about 50 to 65 starts on PET-MAD, where later ones have 112."], "adsorption_energy_eV": {"reaction": "SiCl2(CH3)2(g) → SiCl2(CH3)2*", "rev-vdW-DF2": -0.71, "r²SCAN+rVV10": -0.93, "optB88-vdW": -0.76, "RPBE": 0.47, "range": "1.40 eV, 195% of their mean size (0.22 eV without RPBE)", "signs": "differ, but only by RPBE's"}, "formation_energy_eV": {"reaction": "2 CH4(g) + SiH4(g) + 2 HCl(g) → SiCl2(CH3)2* + 4 H2(g)", "rev-vdW-DF2": -2.14, "r²SCAN+rVV10": -2.42, "optB88-vdW": -2.26, "RPBE": -0.54, "range": "1.88 eV, 102% of their mean size (0.28 eV without RPBE)", "signs": "agree"}, "desorption": {"about": "Whole, by detailed balance with an ideal gas, assuming that every collision sticks with no barrier, on 15 sites a nm². It may react sooner. The adsorbate's atoms vibrate harmonically on a rigid slab, with imaginary modes and those under 50 cm⁻¹ raised to that, which understates the entropy of what is loosely bound.", "°C": [200, 300, 400], "rev-vdW-DF2_zero_point_change_on_adsorbing_eV": 0.0, "free_energy_of_adsorption_at_10_Pa_eV": {"rev-vdW-DF2": [0.52, 0.77, 1.01], "r²SCAN+rVV10": [0.3, 0.55, 0.79], "optB88-vdW": [0.46, 0.71, 0.95]}, "log10_rate_constant_per_s": {"rev-vdW-DF2": [9.4, 10.6, 11.3], "r²SCAN+rVV10": [7.1, 8.6, 9.7], "optB88-vdW": [8.8, 10.0, 10.9], "range": [2.3, 2.0, 1.6]}, "unbound_at_this_structure_or_too_weakly_bound_for_a_rate_in": ["RPBE"]}, "in_rev-vdW-DF2": {"bonded": "Cl to 1 Ru (×2)", "bonds_to_the_slab_Å": {"Cl10–Ru(s)": [2.62], "Cl11–Ru(s)": [2.62]}, "own_bonds_Å": {"C1–Si5": 1.86, "Si5–C6": 1.85, "Si5–Cl10": 2.1, "Si5–Cl11": 2.1}, "bader_charge_e": 0.02, "bader_charges_e": {"C1": -0.74, "Si5": 2.77, "C6": -0.78, "Cl10": -0.73, "Cl11": -0.73}, "work_function_eV": {"clean": 5.3, "with_it": 3.69}, "d_band_centre_of_the_bonded_atoms_when_clean_eV": -1.46, "largest_move_of_a_slab_atom_Å": 0.05, "wavenumbers_cm-1": "34 42 46 65 83 86 125 158 165 166 209 213 223 414 462 665 687 735 788 795 833 1243 1247 1371 1378 1400 1406 2884 2949 2979 3020 3025 3039", "poses_and_their_eV_above_it_on_the_structures_mesh": [["Cl to 1 Ru (×2)", 0.0], ["Cl to 1 Ru", 0.05]], "structure_Å": "C1 0.00 0.00 5.36; H2 0.95 -0.55 5.27; H3 0.18 0.93 5.92; H4 -0.71 -0.62 5.92; Si5 -0.69 0.40 3.68; C6 -2.29 1.33 3.66; H7 -2.63 1.54 2.63; H8 -3.07 0.74 4.16; H9 -2.17 2.29 4.18; Cl10 0.80 1.47 2.65; Cl11 -0.88 -1.42 2.64; Ru(s) 0.51 1.30 0.04; Ru(s) -0.86 -1.08 0.04"}, "run_times": ["a search for a fragment's poses with the learned potential PET-MAD (75 atoms): 479 s on 16 vCPUs (AMD EPYC).", "relaxations with a learned potential, and not DFT (75 atoms): 17 s on one shared H100.", "rev-vdW-DF2 relaxation of a slab, 6 runs (64 to 75 atoms): 29 to 1,166 s each on 16 vCPUs (AMD EPYC, Intel Xeon).", "rev-vdW-DF2 single point on a slab, with a search for lower electronic states, 4 runs (64 to 75 atoms): 18 to 449 s each on 16 vCPUs (AMD EPYC, Intel Xeon).", "r²SCAN+rVV10 single point on a slab, with a search for lower electronic states, 2 runs (64 to 75 atoms): 115 to 142 s each on 16 vCPUs (AMD EPYC).", "optB88-vdW single point on a slab, with a search for lower electronic states, 2 runs (64 to 75 atoms): 35 to 56 s each on 16 vCPUs (AMD EPYC).", "RPBE single point on a slab, with a search for lower electronic states, 2 runs (64 to 75 atoms): 31 to 39 s each on 16 vCPUs (AMD EPYC).", "rev-vdW-DF2 force constants of an adsorbate by finite differences in the DFT code, 2 runs (75 atoms): 552 to 1,201 s each on 16 vCPUs (AMD EPYC, Intel Xeon)."]}